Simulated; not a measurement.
{"formula": "Hf2TiZnN", "space_group": "P4/mmm", "property": "optical response and colour of a metal", "method": {"name": "r²SCAN", "program": "dft", "known_error": "In our tests on 21 metals, its reflectance near 633 nm missed the measured one by 4 percentage points in the median, but by 19 to 28 in copper, TiN and AuAl₂, and in an earlier test by 38 in VN."}, "notes": ["The spectrum is that of independent particles, without local fields or spin–orbit coupling. The free electrons' damping isn't calculated, but taken as 0.1 eV. The transitions between bands are smeared by 0.1 eV, and their lifetimes, which would smooth peaks and dips, are left out.", "A reflectance is a flat surface's at normal incidence, and the colour is that of its mirror reflection in daylight. They and ε are means over polarisations. The film is free-standing and has that mean ε, and the sunlight is AM1.5G. The sphere is far smaller than the wavelength, and a value for a range is a mean over photon energy. The dip is the lowest clear local minimum from 390 to 750 nm, and its place is only rough.", "These are the figures of the magnetic order that is given, and can change much with that order. The plasma energy and colour can be far off if the moments are false.", "The lowest plasmon is taken as the first energy at which ε₁ rises through zero with an ε₂ under 2, or under 5 if that zero is sharp. The strongest peak of energy loss can lie far higher. Over 8 eV ε₁ often grazes zero, so the plasmon can be many eV wide, and another zero could have counted. Its energy hasn't been tested against measurement.", "The remaining notes are on the crystal's structure and ground state.", "r²SCAN can give a metal moments that are too large, or that the real one lacks, and can choose the wrong order."], "values": {"unscreened_plasma_energy_of_free_electrons_eV": 3.24, "least_unscreened_plasma_energy_over_polarisations_eV": 3.06, "polarisation_of_plasmon_and_onset": "none, as they are those of the mean ε", "lowest_plasmon_eV": 10.42, "interband_onset_eV": null, "reflectance_percent": {"450 nm": 51, "550 nm": 48, "633 nm": 50, "650 nm": 50}, "permittivity_at_633_nm": {"ε1": 6.7, "ε2": 20}, "dip_in_reflectance": {"wavelength_nm": 520, "reflectance_percent": 48}, "interband_ε2": {"0.5 eV": 20, "0.75 eV": 32, "1 eV": 23, "1.25 eV": 20, "1.5 eV": 20, "2 eV": 19, "3 eV": 18, "5 eV": 6.8}, "colour_CIELAB": {"L*": 75, "a*": 2, "b*": -3, "C*": 3}, "sunlight_absorbed_by_an_opaque_piece_percent": 49, "daylight_through_a_10_nm_film_percent": 23, "width_of_hyperbolic_range_eV": 0.0, "absorption_of_a_small_sphere_in_water_um2_per_um3": {"400 to 700 nm": 12, "700 to 1350 nm": 5.1}, "mean_interband_ε2_from_800_to_2500_nm": 24}, "structure": {"cell": {"a": 4.408, "c": 4.037}, "sites": [["Hf", "2e", 0, 0.5, 0.5], ["Ti", "1a", 0, 0, 0], ["Zn", "1c", 0.5, 0.5, 0], ["N", "1b", 0, 0, 0.5]], "relaxed_in": "r²SCAN", "starting_structure": "a calculated one from the Alexandria database"}, "ground_state": {"method": "r²SCAN", "program": "dft", "energy_above_hull_meV_per_atom": 102, "magnetic_order": "antiferromagnetic"}, "notes_on_the_results": {"notes": ["The free electrons' plasma energy is 3.24 eV (3.3 across c and 3.1 along c). The mean ε₁ first rises through zero at 0.52 eV, but with an ε₂ of 28 that is too damped to count as a plasmon. The lowest zero that is sharp, or has little loss, is the plasmon at 10.42 eV.", "Up to 8 eV, the mean ε₂ of the transitions between bands has local peaks of 32 at 0.8 eV and 7.8 at 6.1 eV. It is already over 1 at 0.3 eV, the lowest energy that is looked at, so no onset is given. A clear window, in which it stays under 1 just above the plasmon, is looked for only where the plasmon lies under 5 eV.", "At 633 nm, depending on the polarisation, it reflects 51% across c and 48% along c, a contrast of 3 points.", "The absorption of a small sphere of it in water has no strong, clear peak between 0.5 and 5 eV, but rises to 74 μm² per μm³ by 5 eV. The sphere's plasmon needs ε₁ near −3.5 and a small ε₂.", "From 5.22 eV to 6.17 eV, ε₁ is negative for one polarisation and positive for another, and that is the widest of several such stretches. But to count as hyperbolic it has to be larger in size than ε₂ in both, and no such range is 0.05 eV wide. Within that stretch it comes nearest at 6.04 eV, where ε is −0.82 + 6.1i across c and 3.3 + 11i along c."]}, "run_times": {"this_property": ["r²SCAN single point with independent-particle optics (10 atoms, 576 k-points, 144-point k-mesh for the optics, 160 bands, k·p interpolation between the k-points, spin-polarised): 40 s on 16 vCPUs (AMD EPYC)."]}}